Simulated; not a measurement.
{"formula": "BiRuSe", "space_group": "P2_1/c", "property": "point defect", "of": {"defect": "Br on Se's site"}, "method": {"name": "HSE06 supercell at one k-point, with the atoms held where r²SCAN left them after a search in PBEsol, and corrected for its size", "program": "VASP 6.6.1, with our DFT code for the band gap and the permittivities, and pydefect 0.10.1 for the correction"}, "notes": ["Charges from +1 to −1 were calculated, in a supercell of 48 atoms whose images lie 9.7 Å apart. There, at one mean-value k-point, away from Γ, VASP relaxed ten defect structures with PBEsol, and then, with r²SCAN, the best at each charge that the defect held. A relaxation stops, often at its first step in the second functional, once it is predicted to gain under 4 meV more in the first or 8 meV in the second, and that gain is counted. One that runs out of steps may have up to 50 meV left. The size correction (after Kumagai and Oba) uses a static permittivity of 35 to 39 by axis.", "Only the nearest neighbours are listed, so longer bonds may be left out.", "A shallow level's depth isn't the hybrid's own, since the model takes its mass and permittivity from the study in r²SCAN.", "The remaining notes are on the crystal's structure and ground state.", "Without spin–orbit coupling, the gap in r²SCAN of a compound of Pb, Bi or Po can be far wider than the real one, as it is in PbTe and Bi₂Te₃."], "caution": "Some of these results are doubtful; see the notes after them.", "structure": {"cell": {"a": 6.55, "b": 6.444, "c": 6.568, "beta": 113.34}, "sites": [["Bi", "4e", 0.145, 0.1375, 0.3749], ["Ru", "4e", 0.2966, 0.5123, 0.3024], ["Se", "4e", 0.3524, 0.6356, 0.6761]], "relaxed_in": "r²SCAN", "starting_structure": "a calculated one, made by putting other elements into a structure from the Materials Project or the Crystallography Open Database and relaxing it with the learned potential PET-OMat"}, "values": {"host_band_gap_eV": 0.94, "stable_charges": [1, 0], "further_charges_may_be_stable": true, "transition_levels": [{"charges": "+1/0", "above_valence_band_eV": 0.94, "below_conduction_band_eV": 0.0, "kind": "shallow donor"}]}, "ground_state": {"method": "r²SCAN", "program": "our DFT code", "energy_above_hull_meV_per_atom": 0, "magnetic_order": "none"}, "notes_on_the_results": {"notes": ["VASP then ran HSE06 on two of the defect's structures and on the perfect cell, with the atoms held. Those are the states that were stable in r²SCAN or might become so, and the hybrid hasn't tested any other charge. The valence-band top is the perfect cell's highest level, moved by r²SCAN's step from its k-point to the true top, and the gap of 0.9 eV is HSE06's by our DFT code. These values leave out spin–orbit coupling, which narrows the ground state's gap by 0.05 eV.", "As the Fermi level rises through the gap, the defect's charge goes from +1 to 0. (+1/0) is shallow: no deeper state of its electron was found, and a hydrogen-like model with a calculated band mass of 0.59 free-electron masses binds it by under 0.01 eV. No negative state was found to be stable in the gap.", "Counting from the valence-band top, the study from r²SCAN's energies, in the same gap, has (+1/0) shallow, under 0.01 eV from the conduction-band bottom by a hydrogen-like model.", "At a charge of +1, it has 3 Ru at 2.47 to 2.54 Å and 1 Bi at 2.98 Å, where Se had 3 Ru at 2.44 to 2.49 Å and 1 Bi at 2.84 Å.", "In HSE06 some of the charge is in a band at a charge of 0, so that state is left out.", "This method can miss carriers that trap themselves on low-spin Co in its oxides, so it may miss one on Ru here, and a shallow level may in truth be deep. At a charge of −1 the extra electrons spread widely from each of the search's usual starting structures that settled in PBEsol, whose conduction band lies too low. So four distorted starting structures were relaxed again at a k-point where that band lies 0.40 eV higher. None gave a settled structure with those electrons localised in the gap. A DX centre isn't ruled out.", "These further numbers aren't settled. A state at a charge of 0 isn't counted, since some of the charge is in a band. If it is counted, then by HSE06's own states, at +1 and 0, (+1/0) lies 0.08 eV below the conduction-band bottom. The energy of so spread an electron depends on the cell. At its one k-point, the perfect crystal's lowest empty level lies 0.16 eV above the conduction-band bottom, and the electron gains up to 0.13 eV by exchange with itself."], "on_the_method": {"known_error": "Twenty donors' levels were 0.13 eV from measured ones on average, but the eight deeper than 0.1 eV were 0.3 off and the worst 1.2."}}, "run_times": {"this_property": ["Our DFT code, r²SCAN single point (12 atoms, 40 k-points): 11 s on 4 vCPUs (AMD EPYC).", "Our DFT code, HSE06 single point with band energies (12 atoms, 64 k-points, bands at 6 k-points): 3.3 min on 16 vCPUs (AMD EPYC).", "Our DFT code, HSE06 single point (12 atoms, 64 k-points): 2.4 min on 16 vCPUs (AMD EPYC).", "Our DFT code, r²SCAN single point with band energies (12 atoms, 80 k-points, bands at 4 k-points): 16 s on 4 vCPUs (AMD EPYC).", "Our DFT code, r²SCAN DFPT Γ-point phonons, permittivity and Born charges with their ground state (12 atoms, 150 k-points, further k-points of its own for the field's response): 4.4 min on 16 vCPUs (AMD EPYC).", "pydefect, finite-size charge corrections, 10 runs: 2 s each on 4 vCPUs (AMD EPYC), summing to 20 s.", "Its runs, timed or not, include those on the perfect crystal, and the semilocal search for the defect's structures."]}}